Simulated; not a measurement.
{"formula": "NiAu2GaO6", "space_group": "C2/c", "property": "effective masses", "method": {"name": "r²SCAN+U without spin–orbit coupling or phonons, as the bare bands' conductivity masses, averaged over each edge's carriers at 300 K", "program": "The DFT code and BoltzTraP2 26.3.1", "known_error": "We have no test on magnets, whose masses depend strongly on the functional and the U."}, "notes": ["A carrier's mass is the harmonic mean over directions.", "The distance to the next band is the least at one k-point, among the states within 0.1 eV of the edge.", "Spin–orbit coupling on its heavy atoms can change the masses markedly.", "The moments are held in their order, which a real crystal may have lost at 300 K. Another order, even of nearly the same energy, can halve or double a heavy mass.", "These masses can depend strongly on the U, and with the same U two codes differed by a quarter in one of our tests. Real carriers in such a crystal may hop as small polarons, which are left out.", "The remaining notes are on the crystal's structure and ground state.", "In our tests on oxides, the gap in r²SCAN with a U missed measured ones by 0.5 eV on average, and was about as often too wide as too narrow.", "r²SCAN+U can choose the wrong magnetic order, or give one to a crystal that really has none."], "caution": "Some of these results are doubtful; see the notes after them.", "structure": {"cell": {"a": 11.226, "b": 7.268, "c": 5.643, "beta": 102}, "sites": [["Ni", "4e", 0, 0.112, 0.25], ["Au", "8f", 0.2418, 0.3628, 0.2415], ["Ga", "4e", 0, 0.7031, 0.25], ["O", "8f", 0.0715, 0.2965, 0.0991], ["O", "8f", 0.0857, 0.0778, 0.6281], ["O", "8f", 0.169, 0.3843, 0.7152]], "relaxed_in": "r²SCAN+U (U = 2.4 eV on Ni)", "starting_structure": "a calculated one from the Alexandria database"}, "values": {"electron_mass_mₑ": 2.8, "electron_masses_by_direction_mₑ": {"along b": 2.1, "at 7° from the normal to the ab plane": 2.8, "at 7° from a": 4.5}, "electron_density_of_states_mass_mₑ": 3.6, "effective_density_of_conduction_states_at_300_K_per_cm3": 1.7e+20, "distance_to_the_next_conduction_band_of_its_spin_eV": 0.0, "hole_mass_mₑ": 2.8, "hole_masses_by_direction_mₑ": {"along b": 1.3, "at 9° from a": 5.2, "at 9° from the normal to the ab plane": 7.8}, "hole_density_of_states_mass_mₑ": 5.5, "effective_density_of_valence_states_at_300_K_per_cm3": 3.2e+20, "distance_to_the_next_valence_band_of_its_spin_eV": 0.0}, "ground_state": {"method": "r²SCAN+U", "program": "dft", "energy_above_hull_meV_per_atom": 113, "magnetic_order": "antiferromagnetic"}, "notes_on_the_results": {"notes": ["Two bands of one spin meet at the valence top, to within 5 meV.", "The gap of these bands, 0.92 eV, is well under HSE06's, 2.22, but HSE06 can overstate the gaps of such compounds, so either may be the nearer.", "The magnetic cell is twice as large as the crystal's primitive cell. That folds the bands, so the next band can be the same one, brought from another wavevector."]}, "run_times": {"this_property": ["r²SCAN+U single point with band energies, 9 runs (40 atoms, 96 k-points, spin-polarised): from 37 s (bands at 2 k-points) to 3.0 min (bands at 243 k-points) on 16 vCPUs (AMD EPYC), summing to 18 min.", "BoltzTraP2, band interpolation and Boltzmann transport (40 atoms, 20 bands, 527 irreducible k-points): 19 s on 4 vCPUs (AMD EPYC).", "Together these used 4.9 vCPU-hours."]}}